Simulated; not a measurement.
{"formula": "Sb2S3", "space_group": "Pnma", "property": "the optical frequencies, with the atoms that move in each", "method": {"name": "lattice dynamics at Γ, starting from the crystal as relaxed in PBE", "program": "our DFT code", "run_in": "PBE", "as_run": ["Our DFT code calculated the vibrations at Γ by perturbation theory in PBE, for the relaxed crystal."], "in_general": "The harmonic frequencies at the zone centre of the primitive cell are calculated in the ground state's own method and magnetic order, for a metal or an insulator. They leave out the longitudinal shift, anharmonicity and the rest of the zone, so they can't show that a crystal is stable. Against 15 or more crystals' measurements, r²SCAN's and HSE06's highest frequency was typically 2 or 3% off, more if soft. Our DFT code gives the force constants, or VASP the forces on displaced atoms, from which our own scripts take them. The scripts impose the crystal's symmetry and the acoustic sum rule, and find the modes."}, "notes": ["Our DFT code calculated the vibrations at Γ by perturbation theory in PBE, for the relaxed crystal."], "caution": "Some of these results are doubtful; see the notes after them.", "values": {"lowest_optical_vibration_at_Γ_in_cm⁻¹": 10, "highest_vibration_at_Γ_without_the_longitudinal_shift_in_cm⁻¹": 330}, "structure": {"cell": {"a": 12.226, "b": 3.873, "c": 11.242}, "sites": [["Sb", "4c", 0.0351, 0.25, 0.1714], ["Sb", "4c", 0.3602, 0.25, 0.9667], ["S", "4c", 0.0447, 0.25, 0.6248], ["S", "4c", 0.1983, 0.25, 0.3126], ["S", "4c", 0.3761, 0.25, 0.5568]], "relaxed_in": "PBE", "starting_structure": "a measured one from the Crystallography Open Database"}, "notes_on_the_results": {"notes": ["Optical vibrations at Γ in cm⁻¹, each with the element that has the largest share of its kinetic energy: 10 (77% Sb), 27 (73% Sb), 28 (73% Sb), 38 (83% Sb), 41 (97% Sb), 42 (97% Sb), 43 (85% Sb), 47 (91% Sb), 51 (91% Sb), 52 (70% Sb), 55 (74% Sb), 57 (88% Sb), 58 (89% Sb), 68 (81% Sb), 76 (64% Sb), 77 (79% Sb), 81 (64% Sb), 101 (83% Sb), 108 (81% Sb), 110 (75% S), 111 (84% Sb), 114 (79% Sb), 115 (79% S), 117 (62% S), 120 (68% S), 142 (93% S), 144 (91% S), 176 (99% S), 177 (96% S), 178 (96% S), 180 (100% S), 191 (93% S), 193 (94% S), 194 (99% S), 195 (99% S), 199 (85% S), 199 (87% S), 210 (89% S), 211 (89% S), 217 (92% S), 218 (93% S), 235 (83% S), 236 (84% S), 245 (85% S), 247 (85% S), 254 (82% S), 259 (85% S), 273 (82% S), 284 (82% S), 287 (89% S), 294 (87% S), 294 (85% S), 300 (82% S), 303 (85% S), 304 (84% S), 321 (79% S), 330 (79% S). In a polar crystal these are the transverse frequencies.", "The lowest frequency is too near zero to tell whether the crystal would distort, since for such a vibration a real one under 20 cm⁻¹ can't be told from an imaginary one.", "Each element's frequency in cm⁻¹, if one of its atoms moved in every primitive cell, all in step, with the other atoms held, as a root mean square over sites and directions: Sb 119 and S 214. That leaves out the forces between an atom and its own copies, the nearest 3.9 Å away, so an atom that moved alone could be far faster. The root mean square of all the frequencies at Γ, with the three acoustic ones as zero, is 182 cm⁻¹."], "on_the_method": {"caveats": ["The lowest frequency is too near zero to tell whether the crystal would distort, since for such a vibration a real one under 20 cm⁻¹ can't be told from an imaginary one."]}}, "run_times": {"this_calculation": ["Our DFT code, PBE DFPT Γ-point phonons with their ground state, 2 runs (20 atoms): 9.1 min (60 k-points) and 11 min (162 k-points) on 16 vCPUs (Intel Xeon)."]}}